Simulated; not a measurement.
{"formula": "Li3AlF6", "space_group": "Pna2_1", "property": "point defect", "of": {"defect": "interstitial F"}, "method": {"name": "DD-RSH-CAM supercell at one k-point, with the atoms held where r²SCAN left them after a search in PBEsol, and corrected for its size", "program": "VASP 6.6.1, with our DFT code for the band gap and the permittivities, and pydefect 0.10.1 for the correction"}, "notes": ["Charges from +1 to −1 were calculated, in a supercell of 80 atoms whose images lie 9.5 Å apart. There, at one mean-value k-point, away from Γ, VASP relaxed nine defect structures with PBEsol, and then, with r²SCAN, the best at each charge that the defect held. A relaxation stops, often at its first step in the second functional, once it is predicted to gain under 4 meV more in the first or 8 meV in the second, and that gain is counted. One that runs out of steps may have up to 50 meV left. The size correction (after Kumagai and Oba) uses a static permittivity of 6.8 to 7.7 by axis.", "Each charge's spin was chosen at a k-point that splits degenerate levels, and in PBEsol unless another came close there, so a higher one may be the true one. Only its likeliest places were calculated, so a lower one may have been missed. Only the nearest neighbours are listed, so longer bonds may be left out.", "The remaining notes are on the crystal's structure and ground state.", "The gap of a halide in r²SCAN is typically 25 to 35% too narrow, by our tests."], "caution": "Some of these results are doubtful; see the notes after them.", "structure": {"cell": {"a": 9.433, "b": 8.188, "c": 4.853}, "sites": [["Li", "4a", 0.1041, 0.0474, 0], ["Li", "4a", 0.1253, 0.6452, 0.4892], ["Li", "4a", 0.1464, 0.4517, 0.994], ["Al", "4a", 0.1285, 0.2597, 0.496], ["F", "4a", 0.0127, 0.4101, 0.6645], ["F", "4a", 0.0241, 0.257, 0.1847], ["F", "4a", 0.0279, 0.0971, 0.6445], ["F", "4a", 0.2255, 0.4334, 0.356], ["F", "4a", 0.237, 0.2659, 0.8009], ["F", "4a", 0.2458, 0.1173, 0.3221]], "relaxed_in": "r²SCAN", "starting_structure": "a calculated one from the Materials Project"}, "values": {"host_band_gap_eV": 15.56, "stable_charges": [1, 0, -1], "transition_levels": [{"charges": "+1/0", "above_valence_band_eV": 3.24, "below_conduction_band_eV": 12.32}, {"charges": "0/-1", "above_valence_band_eV": 6.0, "below_conduction_band_eV": 9.57}]}, "ground_state": {"method": "r²SCAN", "program": "our DFT code", "energy_above_hull_meV_per_atom": 0, "magnetic_order": "none"}, "notes_on_the_results": {"notes": ["VASP then ran DD-RSH-CAM on three of the defect's structures and on the perfect cell, with the atoms held. Those are the states that were stable in r²SCAN or might become so, and the hybrid hasn't tested any other charge. The valence-band top is the perfect cell's highest level, moved by r²SCAN's step from its k-point to the true top, and the gap of 15.6 eV is DD-RSH-CAM's by our DFT code. DD-RSH-CAM's share of exact exchange falls from 100% at short range to 52% at long range, which is the inverse of the crystal's electronic permittivity, and is half way between at 0.3 Å.", "As the Fermi level rises through the gap, the defect's charge goes from +1 to 0, then −1. (+1/0) lies 3.24 eV above the valence-band top and 12.32 eV below the conduction-band bottom. (0/−1) lies 6.00 eV above the valence-band top and 9.57 eV below the conduction-band bottom.", "Counting from the valence-band top, the study from r²SCAN's energies, in HSE06's gap of 10.7 eV, has (+1/0) at 1.51 eV; (0/−1) at 2.94 eV. That puts (+1/0) 9.18 eV and (0/−1) 7.76 eV below HSE06's conduction-band bottom.", "At a charge of −1, it has 4 Li at 1.84 to 1.89 Å. At a charge of 0, with one unpaired electron and 80% of the atoms' spin on one F, it has 2 F at 1.94 to 2.03 Å and 2 Li at 1.96 to 2.02 Å. At a charge of +1, it has 2 F at 1.68 to 1.72 Å.", "At a charge of +1, DD-RSH-CAM leaves a force of 2.7 eV/Å, net of any in the perfect cell, on an atom, so that state might gain up to some tenths of an eV by relaxing.", "In the study in r²SCAN, the last hole at a charge of +1 is bound hardly more deeply, if at all, than one that traps itself in the perfect crystal, which gains 2.03 eV with its self-interaction avoided. So it may belong or pass to the host, and that charge may not be stable. In our tests on seven alkali halides, DD-RSH-CAM's gap was within 0.45 eV of the measured one in five, and 0.8 and 1.3 eV too wide in the two fluorides. So this gap may be too wide, and levels may lie nearer one edge or both than is given.", "Another form of this crystal is 2 meV per atom lower, so this one may be unstable to a distortion that this supercell can't hold."], "on_the_method": {"known_error": "This sort of defect wasn't checked systematically, but donors' levels deeper than 0.1 eV were 0.4 eV from measured ones on average, and anion vacancies' 0.2 eV."}}, "run_times": {"this_property": ["Our DFT code, r²SCAN DFPT permittivity and Born charges with their ground state (40 atoms, 45 k-points, further k-points of its own for the field's response): 13 s on 16 vCPUs (AMD EPYC).", "Our DFT code, RPA@r²SCAN dielectric matrix at one q-point with its ground state (40 atoms, 2 k-points, 1,564 empty bands, 150 eV screening cutoff): 82 s on 16 vCPUs (Intel Xeon).", "Our DFT code, DD-RSH-CAM single point (40 atoms, 16 k-points): 1.8 min on 16 vCPUs (AMD EPYC).", "Our DFT code, r²SCAN single point (40 atoms, 45 k-points): 24 s on 4 vCPUs (Intel Xeon).", "Our DFT code, HSE06 single point (40 atoms, 16 k-points): 1.8 min on 16 vCPUs (AMD EPYC).", "Our DFT code, r²SCAN single point with band energies (40 atoms, 54 k-points, bands at 4 k-points): 10 s on 16 vCPUs (AMD EPYC).", "Our DFT code, r²SCAN DFPT Γ-point phonons, permittivity and Born charges with their ground state (40 atoms, 45 k-points, further k-points of its own for the field's response): 2.6 min on 16 vCPUs (AMD EPYC).", "pydefect, finite-size charge corrections, 11 runs: 2 to 4 s each on 4 vCPUs, summing to 28 s.", "Its runs, timed or not, include those on the perfect crystal, and the semilocal search for the defect's structures."]}}